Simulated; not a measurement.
{"formula": "Mg14NiCrO16", "space_group": "P4/mmm", "property": "magnetic ground state among collinear orders", "method": {"name": "r²SCAN+U (U = 2.4 eV on Ni and 1 eV on Cr)", "program": "dft", "known_error": "On oxides and halides with a U in our tests, it told rightly whether a magnet has a net moment or is an antiferromagnet in 158 of 184, missed measured ordered moments by 0.3 μB on average, and gave an order to 10 of 11 that really have none. Its competing phases and elements may have used any of our builds. Put on one zero, their energies agreed within 0.13 meV per atom in nine of ten, but about one magnetic run in fifty ended in another state."}, "notes": ["The moments are spins alone, and a site's is that within a sphere whose radius is about 0.4 of its atom's shortest bond.", "A label such as O1 counts that element's sites, in the structure's order.", "Moments that are too large can reverse the polarisation's sign, as they do in iron."], "caution": "Some of these results are doubtful; see the notes after them.", "structure": {"cell": {"a": 8.388, "c": 4.256}, "sites": [["Mg", "2e", 0, 0.5, 0.5], ["Mg", "4k", 0.2473, 0.2473, 0.5], ["Mg", "4l", 0.2473, 0, 0], ["Mg", "4n", 0.2493, 0.5, 0], ["Ni", "1b", 0, 0, 0.5], ["Cr", "1d", 0.5, 0.5, 0.5], ["O", "1a", 0, 0, 0], ["O", "1c", 0.5, 0.5, 0], ["O", "2f", 0, 0.5, 0], ["O", "4j", 0.2503, 0.2503, 0], ["O", "4m", 0.2552, 0, 0.5], ["O", "4o", 0.2517, 0.5, 0.5]], "relaxed_in": "r²SCAN+U (U = 2.4 eV on Ni and 1 eV on Cr)", "starting_structure": "a calculated one from the Materials Project"}, "values": {"magnetic_order": "ferromagnetic", "kind_of_order_is_decided_in_this_method": false, "net_moment_μB_per_formula_unit": 5.34, "magnetisation_T": 0.21, "site_moments_μB": {"Ni": 1.44, "Cr": 2.99, "O1": 0.06, "O2": 0.05, "O5": 0.03}, "spin_polarisation_at_fermi_level_percent": -12, "list_of_orders": [{"order": "Cr opposed to Ni (spins opposed in none of the Ni–Ni pairs at 4.26 Å, none of the Cr–Cr pairs at 4.26 Å and all of the Cr–Ni pairs at 5.93 Å)", "energy_meV_per_magnetic_atom": -0.1}, {"order": "parallel spins", "energy_meV_per_magnetic_atom": 0}, {"order": "spins opposed in none of the Ni–Ni pairs at 4.26 Å, none of the Cr–Cr pairs at 4.26 Å and half of the Cr–Ni pairs at 5.93 Å", "energy_meV_per_magnetic_atom": 0.2}, {"order": "spins opposed in all of the Ni–Ni pairs at 4.26 Å, all of the Cr–Cr pairs at 4.26 Å and all of the Cr–Ni pairs at 5.93 Å", "energy_meV_per_magnetic_atom": 114}]}, "ground_state": {"method": "r²SCAN+U", "program": "dft", "energy_above_hull_meV_per_atom": 61}, "notes_on_the_results": {"notes": ["By their coarse meshes of k-points, the list's energies can be several meV off.", "The polarisation is averaged over about 0.1 eV, and is negative since it favours the minority spin.", "The lowest calculated mixture of competing phases rests on the fitted energy of Ni, with which that metal's compounds are usually off by 0.1 eV for each of its atoms, and seldom by over 0.3. Alloys and other metal-rich compounds of Ni are left out in r²SCAN+U, and one of them might lower the mixture.", "The magnetic order is undecided, since the lowest states are too close to rank with confidence. One of them has a net moment of 2.0 μB per formula unit, and the values are for another. The pairs that O bridges at over 140° are Cr–O–Cr at 4.26 Å (180°); and Ni–O–Ni at 4.26 Å (180°).", "This is the lowest state found from nine collinear starts. The list's distances and energies, per Ni or Cr atom, are from rougher runs with fewer k-points, on the structure relaxed from parallel spins. With the full k-points, and relaxed only where that promised a gain, the best other state lies 0.2 meV per Ni or Cr atom higher. The list leaves out further states, from +53 up.", "The electrons with a U may settle in several states, and this is the lowest that a search found in this cell.", "The ground state's Fermi level lies about 1.6 eV above a gap of about 1.0 eV, with 1 electron between them for every 32 atoms.", "The crystal comes out as a metal with its U, which suits insulators: a U favours moments, and an order of charges or orbitals that would open a gap can be missed."]}}